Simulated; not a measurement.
{"formula": "RbPtWO6", "space_group": "Imma", "property": "relaxed structure and formation energy", "method": {"name": "r²SCAN", "program": "our DFT code", "known_error": "On oxides and halides in our tests, it missed measured formation enthalpies by 0.07 eV per atom and volumes by 1% on average. Its competing phases and elements may have used any of our builds. Put on one zero, their energies agreed within 0.13 meV per atom in nine of ten, but about one magnetic run in fifty ended in another state."}, "notes": ["A learned potential took the relaxation's first steps, and DFT finished it. No distortion of lower symmetry was looked for, except any that an order of spins or orbitals brings, so the crystal may be unstable against one.", "The values with spin–orbit coupling rest on a further run, with no atom moved and the spins started along c. All the others leave it out. In our tests on six compounds, our DFT code and VASP differed by 0.01 eV per atom on average in the coupling's effect on the formation energy.", "The hull is built from a list of measured and predicted phases of these elements, in the same method. Most of those were relaxed by a learned potential and then loosely by DFT, which in a few left the potential's cell as it was.", "In our tests the cohesive energies of 22 transition metals missed by 0.4 eV per atom on average, and a compound carries its elements' errors in proportion.", "A label such as O1 counts that element's sites, in the structure's order.", "The formation energy is relative to bcc Rb, fcc Pt, bcc W and O₂ molecules.", "Our list of phases has no other structure of this formula, so none was compared.", "Without a U, r²SCAN can turn an insulating oxide or halide with moments into a metal.", "r²SCAN can give a metal moments that are too large, or that the real one lacks, and can choose the wrong order."], "caution": "Some of these results are doubtful; see the notes after them.", "values": {"formation_energy_eV_per_atom": -1.589, "energy_above_hull_meV_per_atom": 82, "cohesive_energy_eV_per_atom": 5.08, "band_gap_eV": 0.0, "states_at_fermi_level_per_eV_per_atom": 0.29, "unenhanced_sommerfeld_coefficient_mJ_per_K2_per_mol_of_atoms": 0.69, "density_g_per_cm3": 7.04, "volume_Å3_per_atom": 14.69, "magnetic_order": "ferromagnetic", "kind_of_order_is_decided_in_this_method": true, "net_moment_μB_per_formula_unit": 0.45, "formation_energy_with_spin_orbit_eV_per_atom": -1.603, "band_gap_with_spin_orbit_eV": 0.0, "dimensions_of_bonding": 3, "is_polar": false, "nearest_neighbours_Å": {"W–O": 1.89, "Pt–O": 1.93, "Rb–O": 3.04}, "neighbours": {"Rb": "18 O at 3.04 to 3.71 Å", "Pt": "6 O (2 at 1.93 and 4 at 1.97 Å) [PtO₆ octahedron, angles 85 to 95°]", "W": "6 O (4 at 1.89 and 2 at 1.93 Å) [WO₆ octahedron]", "O1": "2 Pt at 1.93 Å (132° apart) and 1 Rb at 3.04 Å", "O2": "2 W at 1.93 Å (142° apart) and 3 Rb (1 at 3.25 and 2 at 3.59 Å)", "O3": "1 W at 1.89 Å, 1 Pt at 1.97 Å (W–O–Pt 139°) and 1 Rb at 3.13 Å"}, "shortest_distances_of_other_pairs_Å": {"Pt–Pt": 3.53, "Pt–W": 3.61, "W–W": 3.65}, "lowest_mixture_of_other_formulas": [{"formula": "Rb2W2O7", "space_group": "P2_1/c", "share_of_atoms": 0.611, "formation_energy_eV_per_atom": -2.39, "structure_is_from": "the Materials Project"}, {"formula": "PtO2", "space_group": "Pnnm", "share_of_atoms": 0.333, "formation_energy_eV_per_atom": -0.625, "structure_is_from": "the Materials Project"}, {"formula": "O2", "space_group": "C2/m", "share_of_atoms": 0.056, "formation_energy_eV_per_atom": -0.028, "structure_is_from": "the Materials Project"}], "energy_above_that_mixture_meV_per_atom": 82}, "structure": {"cell": {"a": 7.06, "b": 7.303, "c": 10.258}, "sites": [["Rb", "4e", 0, 0.25, 0.6226], ["Pt", "4c", 0.25, 0.25, 0.25], ["W", "4a", 0, 0, 0], ["O", "4e", 0, 0.25, 0.3262], ["O", "4e", 0, 0.25, 0.9395], ["O", "16j", 0.1918, 0.0578, 0.1219]], "relaxed_in": "r²SCAN", "before_relaxation": {"source": "a calculated one from the Alexandria database", "space_group": "Imma", "cell": {"a": 7.165, "b": 7.42, "c": 10.412}, "sites": [["Rb", "4e", 0, 0.25, 0.6211], ["Pt", "4c", 0.25, 0.25, 0.25], ["W", "4a", 0, 0, 0], ["O", "4e", 0, 0.25, 0.325], ["O", "4e", 0, 0.25, 0.9385], ["O", "16j", 0.1941, 0.0564, 0.1218]]}}, "notes_on_the_results": {"notes": ["The states at the Fermi level are averaged over about 0.1 eV. Its bands overlap so little that this average may be what gives it most of them, so they and the Sommerfeld coefficient are only rough.", "Through its 6 O, Pt shares corners with 2 Pt (Pt–O–Pt 132°) and 4 W. Through its 6 O, W shares corners with 4 Pt and 2 W (W–O–W 142°). That count leaves out Rb.", "In its magnetic order, a distortion shifts atoms by up to 0.05 Å, which is averaged out in the structure that is given.", "It has no gap, as the valence and conduction bands overlap, by at least 0.17 eV.", "With spin–orbit coupling it has no gap, as the valence and conduction bands, of both spins together, overlap by at least 0.16 eV. Without it there is none, as they overlap by at least 0.16 eV. The two overlaps come from different k-points, so a change in them needn't all be the coupling's. Its states at the Fermi level have no value with spin–orbit coupling, since the ground state and the further runs with it and without it don't all have the same net moment, which may or may not be the coupling's doing.", "Spin–orbit coupling takes its largest spin moment from 0.30 to 0.11 μB."]}, "run_times": {"relaxation_and_ground_state": ["The learned potential PET-MAD, first guess at the structure, which DFT may not use (18 atoms): 9 s on 4 vCPUs (Intel Xeon).", "Our DFT code, r²SCAN single point, 2 runs (18 atoms): 21 s (5×5×5 k-mesh, light settings) and 45 s (48 k-points, spin-polarised) on 4 vCPUs (Intel Xeon).", "Our DFT code, r²SCAN single point, 19 runs: from 8 s (18 atoms, 5×5×5 k-mesh, spin-polarised, light settings) to 2.0 min (36 atoms, 64 k-points, spin-polarised, light settings) on 16 vCPUs, summing to 11 min.", "Our DFT code, r²SCAN relaxation, 6 runs: from 20 s (18 atoms, 7×7×7 k-mesh, 4 steps) to 4.6 min (36 atoms, 192 k-points, spin-polarised, 2 steps) on 16 vCPUs, summing to 12 min.", "Our DFT code, r²SCAN single point with band energies, 5 runs (36 atoms, 192 k-points, spin-polarised): from 2.3 min (bands at 40 k-points) to 6.8 min (bands at 149 k-points) on 16 vCPUs, summing to 20 min.", "Our DFT code, r²SCAN single point with density of states (36 atoms, 32 k-points, 256-point k-mesh for the density of states, spin-polarised): 75 s on 16 vCPUs (AMD EPYC).", "Our DFT code, r²SCAN+SOC single point with density of states, 2 runs (36 atoms, 32 k-points, 256-point k-mesh for the density of states): 2.5 to 5.0 min each on 16 vCPUs.", "Our DFT code, r²SCAN+SOC single point with band energies (36 atoms, 32 k-points, bands at 15 k-points): 3.8 min on 16 vCPUs (Intel Xeon).", "Together these used 15 vCPU-hours."]}}